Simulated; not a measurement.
{"formula": "LaPt4Cu", "space_group": "P-6m2", "property": "optical response and colour of a metal", "method": {"name": "r²SCAN", "program": "dft", "known_error": "In our tests on 21 metals, its reflectance near 633 nm missed the measured one by 4 percentage points in the median, but by 19 to 28 in copper, TiN and AuAl₂, and in an earlier test by 38 in VN."}, "notes": ["The spectrum is that of independent particles, without local fields or spin–orbit coupling. The free electrons' damping isn't calculated, but taken as 0.1 eV. The transitions between bands are smeared by 0.1 eV, and their lifetimes, which would smooth peaks and dips, are left out.", "A reflectance is a flat surface's at normal incidence, and the colour is that of its mirror reflection in daylight. They and ε are means over polarisations. The film is free-standing and has that mean ε, and the sunlight is AM1.5G. The sphere is far smaller than the wavelength, and a value for a range is a mean over photon energy.", "r²SCAN misplaces the f levels of La, so the transitions from or to them are unreliable.", "The lowest plasmon is taken as the first energy at which ε₁ rises through zero with an ε₂ under 2, or under 5 if that zero is sharp. The strongest peak of energy loss can lie far higher."], "structure": {"cell": {"a": 5.402, "c": 4.3}, "sites": [["La", "1a", 0, 0, 0], ["Pt", "1c", "1/3", "2/3", 0], ["Pt", "3k", 0.5028, 0.4972, 0.5], ["Cu", "1e", "2/3", "1/3", 0]], "relaxed_in": "r²SCAN", "starting_structure": "a guess, made by putting other elements into another crystal's structure, and relaxing or resizing it with learned potentials"}, "values": {"unscreened_plasma_energy_of_free_electrons_eV": 3.34, "least_unscreened_plasma_energy_over_polarisations_eV": 3.01, "polarisation_of_plasmon_and_onset": "along c", "lowest_plasmon_eV": 6.28, "interband_onset_eV": null, "reflectance_percent": {"450 nm": 56, "550 nm": 59, "633 nm": 59, "650 nm": 60}, "permittivity_at_633_nm": {"ε1": -3.2, "ε2": 23}, "interband_ε2": {"0.5 eV": 71, "0.75 eV": 44, "1 eV": 36, "1.25 eV": 39, "1.5 eV": 33, "2 eV": 23, "3 eV": 14, "5 eV": 7.1}, "plasmonic_quality_−ε1/ε2_at_633_nm": 0.14, "colour_CIELAB": {"L*": 81, "a*": 1, "b*": 2, "C*": 2}, "sunlight_absorbed_by_an_opaque_piece_percent": 39, "daylight_through_a_10_nm_film_percent": 21, "width_of_hyperbolic_range_eV": 0.0, "absorption_of_a_small_sphere_in_water_um2_per_um3": {"400 to 700 nm": 14, "700 to 1350 nm": 4.2}, "mean_interband_ε2_from_800_to_2500_nm": 42}, "ground_state": {"method": "r²SCAN", "program": "dft", "energy_above_hull_meV_per_atom": 14, "magnetic_order": "none"}, "notes_on_the_results": {"notes": ["The free electrons' plasma energy is 3.34 eV (3.0 across c and 3.9 along c). The plasmon is given for light polarised along c, where the crystal conducts best. That polarisation's ε₁ first rises through zero at 1.02 eV, but with an ε₂ of 38 that is too damped to count as a plasmon. The lowest zero that is sharp, or has little loss, is the plasmon at 6.28 eV. By axis, the lowest plasmons are: none under 8 eV (a zero at 0.83 eV is too damped) across c and 6.28 eV (a zero at 1.02 eV is too damped) along c.", "For light polarised along c, the ε₂ of the transitions between bands is already over 1 at 0.3 eV, the lowest energy that is looked at, so no onset is given. A clear window, in which it stays under 1 just above the plasmon, is looked for only where the plasmon lies under 5 eV.", "At 633 nm, depending on the polarisation, it reflects 57% across c and 63% along c, a contrast of 6 points.", "The absorption of a small sphere of it in water has no strong, clear peak between 0.5 and 5 eV, but rises to 75 μm² per μm³ by 5 eV. The sphere's plasmon needs ε₁ near −3.5 and a small ε₂.", "From 6.29 eV to 6.86 eV, ε₁ is negative for one polarisation and positive for another, and that is the widest of several such stretches. But to count as hyperbolic it has to be larger in size than ε₂ in both, and no such range is 0.05 eV wide. Within that stretch it comes nearest at 6.40 eV, where ε is −0.65 + 4.7i across c and 0.48 + 3.9i along c."]}, "run_times": {"this_property": ["r²SCAN single point with independent-particle optics (6 atoms, 640 k-points, 117 bands, k·p interpolation between the k-points): 1.8 min on 4 vCPUs (AMD EPYC)."]}}